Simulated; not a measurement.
{"formula": "C8H7IO3", "space_group": "P-1", "property": "relaxed structure and formation energy", "method": {"name": "r²SCAN+rVV10", "program": "dft", "known_error": "On molecular and organic crystals with hydrogen in our tests, none with a Hubbard U, it put 14 formation energies 0.1 eV per atom below their measured enthalpies, and made volumes 5% too small, on average. Its competing phases and elements may have used any of our builds. Put on one zero, their energies agreed within 0.13 meV per atom in nine of ten, but about one magnetic run in fifty ended in another state."}, "notes": ["The values with spin–orbit coupling rest on a further run, with no atom moved. All the others leave it out.", "The hull is built from a list of measured and predicted phases of these elements, in the same method. Most of those were relaxed by a learned potential and then loosely by DFT, which in a few left the potential's cell as it was.", "The formation energy leaves out zero-point energy, which matters with so much hydrogen.", "The cohesive energy is relative to free atoms, and not to free molecules.", "An organic compound can lie far above the hull and still keep, since its bonds change only over high barriers.", "The groups are judged by their atoms' distances, and leave out bonds to metals.", "A label such as C1 counts that element's sites, in the structure's order.", "The formation energy is relative to graphite, H₂ molecules, O₂ molecules and solid I₂.", "Our list of phases has no other structure of this formula, so none was compared.", "In a crystal of molecules, the gap in r²SCAN+rVV10 was typically 35 to 45% narrower than by G₀W₀ in our tests."], "structure": {"cell": {"a": 4.832, "b": 10.264, "c": 17.695, "alpha": 76.36, "beta": 82.98, "gamma": 89.08}, "sites": [["C", "2i", -0.0047, 0.0713, 0.1954], ["C", "2i", 0.0593, 0.9674, 0.6635], ["C", "2i", 0.0805, 0.9577, 0.879], ["C", "2i", 0.1276, 0.9991, 0.7313], ["C", "2i", 0.1167, 0.4053, 0.9461], ["C", "2i", 0.1359, 0.1339, 0.3298], ["C", "2i", 0.1683, 0.5169, 0.8722], ["C", "2i", 0.1781, 0.0224, 0.0667], ["C", "2i", 0.1782, 0.5097, 0.7303], ["C", "2i", 0.1874, 0.1737, 0.1901], ["C", "2i", 0.2615, 0.2048, 0.2571], ["C", "2i", 0.2787, 0.4626, 0.8021], ["C", "2i", 0.2866, 0.4637, 0.6649], ["C", "2i", 0.4034, 0.6812, 0.2558], ["C", "2i", 0.4877, 0.3669, 0.8085], ["C", "2i", 0.4956, 0.3686, 0.6727], ["H", "2i", 0.0308, 0.4339, 0.138], ["H", "2i", 0.0139, 0.5833, 0.7247], ["H", "2i", 0.1034, 0.7524, 0.0087], ["H", "2i", 0.1573, 0.0212, 0.6067], ["H", "2i", 0.2004, 0.0519, 0.8645], ["H", "2i", 0.2088, 0.5018, 0.6091], ["H", "2i", 0.2793, 0.0784, 0.7267], ["H", "2i", 0.2407, 0.7555, 0.2501], ["H", "2i", 0.2653, 0.7801, 0.8946], ["H", "2i", 0.2786, 0.2299, 0.133], ["H", "2i", 0.4142, 0.2834, 0.2522], ["H", "2i", 0.4366, 0.5703, 0.9338], ["H", "2i", 0.4288, 0.6697, 0.1364], ["H", "2i", 0.4897, 0.9114, 0.0556], ["O", "2i", 0.0847, 0.6768, 0.0564], ["O", "2i", 0.2392, 0.854, 0.9212], ["O", "2i", 0.237, 0.0982, 0.002], ["O", "2i", 0.2535, 0.3963, 1.0006], ["O", "2i", 0.3228, 0.9179, 0.0952], ["O", "2i", 0.3571, 0.6117, 0.8858], ["I", "2i", 0.2477, 0.1866, 0.4299], ["I", "2i", 0.327, 0.7, 0.4253]], "relaxed_in": "r²SCAN+rVV10", "before_relaxation": {"source": "a measured one from the Crystallography Open Database", "space_group": "P-1", "cell": {"a": 4.958, "b": 10.361, "c": 17.675, "alpha": 76.45, "beta": 83.24, "gamma": 88.78}, "sites": [["C", "2i", 0.0034, 0.0709, 0.1957], ["C", "2i", 0.053, 0.965, 0.6626], ["C", "2i", 0.0732, 0.9573, 0.88], ["C", "2i", 0.1167, 0.9964, 0.7307], ["C", "2i", 0.1311, 0.4076, 0.945], ["C", "2i", 0.1375, 0.1338, 0.3302], ["C", "2i", 0.177, 0.5188, 0.8706], ["C", "2i", 0.1805, 0.0239, 0.0674], ["C", "2i", 0.1869, 0.5098, 0.7299], ["C", "2i", 0.1907, 0.1711, 0.191], ["C", "2i", 0.2617, 0.2049, 0.2577], ["C", "2i", 0.2905, 0.4645, 0.8011], ["C", "2i", 0.2932, 0.4633, 0.6645], ["C", "2i", 0.3983, 0.6771, 0.2572], ["C", "2i", 0.4947, 0.3712, 0.8071], ["C", "2i", 0.4968, 0.3702, 0.6719], ["H", "2i", 0.0003, 0.437, 0.1403], ["H", "2i", 0.0435, 0.5725, 0.7257], ["H", "2i", 0.0828, 0.7349, 0.0201], ["H", "2i", 0.1383, 0.01, 0.6127], ["H", "2i", 0.184, 0.0408, 0.8669], ["H", "2i", 0.2257, 0.4955, 0.6154], ["H", "2i", 0.2446, 0.0652, 0.727], ["H", "2i", 0.2569, 0.7408, 0.2528], ["H", "2i", 0.2608, 0.797, 0.8956], ["H", "2i", 0.2722, 0.2176, 0.1409], ["H", "2i", 0.3896, 0.2737, 0.2541], ["H", "2i", 0.4285, 0.5795, 0.9265], ["H", "2i", 0.4366, 0.6605, 0.144], ["H", "2i", 0.4628, 0.9134, 0.0657], ["O", "2i", 0.0628, 0.6731, 0.0607], ["O", "2i", 0.2233, 0.8537, 0.9223], ["O", "2i", 0.2398, 0.0965, 0.0026], ["O", "2i", 0.259, 0.3981, 0.9999], ["O", "2i", 0.3217, 0.9173, 0.0964], ["O", "2i", 0.3576, 0.613, 0.8855], ["I", "2i", 0.2413, 0.1864, 0.4308], ["I", "2i", 0.3335, 0.6994, 0.4252]]}}, "values": {"formation_energy_eV_per_atom": -0.312, "energy_above_hull_meV_per_atom": 222, "cohesive_energy_eV_per_atom": 4.95, "band_gap_eV": 3.9, "gap_is_direct": true, "least_direct_gap_eV": 3.9, "density_g_per_cm3": 2.18, "volume_Å3_per_atom": 11.14, "magnetic_order": "none", "formation_energy_with_spin_orbit_eV_per_atom": -0.311, "band_gap_with_spin_orbit_eV": 3.82, "least_direct_gap_with_spin_orbit_eV": 3.82, "covalent_groups_of_non_metals_per_formula_unit": {"C8H7IO3": 1}, "dimensions_of_bonding": 0, "is_polar": false, "nearest_neighbours_Å": {"H–O": 0.98, "C–H": 1.08, "C–O": 1.22, "C–C": 1.39, "C–I": 2.1}, "neighbours": {"C1 and C12": "3 C at 1.39 to 1.51 Å", "C2, C4, C9, C10, C11, C13, C14 and C15": "1 H at 1.08 to 1.09 Å and 2 C at 1.39 Å (C–C–C 119 to 121°)", "C3 and C7": "1 H at 1.09 to 1.10 Å, 1 O at 1.42 Å and 2 C at 1.50 to 1.52 Å", "C5 and C8": "2 O at 1.22 to 1.31 Å (125° apart) and 1 C at 1.52 Å", "C6 and C16": "2 C at 1.39 Å (121° apart) and 1 I at 2.10 to 2.11 Å", "H1, H2, H4, H5, H6, H7, H8, H10, H11 and H13": "1 C at 1.08 to 1.10 Å", "H3 and H14": "1 O at 1.00 to 1.01 Å, facing 1 O at 1.58 to 1.71 Å (O–H···O 160 to 176°)", "H9": "1 O at 0.98 Å, facing 1 O at 1.81 Å (O–H···O 156°)", "H12": "1 O at 0.98 Å, facing 1 O at 2.04 Å (O–H···O 117°)", "O1, O2, O5 and O6": "1 H at 0.98 to 1.01 Å and 1 C at 1.30 to 1.42 Å", "O3 and O4": "1 C at 1.22 to 1.23 Å", "I1 and I2": "1 C at 2.10 to 2.11 Å"}, "lowest_mixture_of_other_formulas": [{"formula": "(H3O)I·2H2O", "space_group": "Cc", "share_of_atoms": 0.579, "formation_energy_eV_per_atom": -0.923, "structure_is_by_analogy": true}, {"formula": "C", "share_of_atoms": 0.421}], "energy_above_that_mixture_meV_per_atom": 222}, "measured": ["Measured at 100 K: a = 4.958 Å, b = 10.361 Å, c = 17.675 Å, α = 76.45°, β = 83.24° and γ = 88.78° (Coles et al., CrystEngComm, 2014; COD 7218466). The relaxed volume is 3.4% smaller. In the measured cell, the relaxed fractional coordinates put every atom but H within 0.13 Å of its measured place, and every H within 0.25 Å. A measured place of H is often rough, above all where it was found with X-rays, which hardly see H and put it too near the atom that it is bonded to."], "notes_on_the_results": {"notes": ["DFT reaches this structure both by itself and after a learned potential has taken the relaxation's first steps. No distortion of lower symmetry was looked for, except any that an order of spins or orbitals brings, so the crystal may be unstable against one.", "The strongest bonds, judged by their lengths, form separate C₈H₇O₃I groups, and the shortest contact between those is H–O at 1.58 Å. Between atoms other than H it is O–O at 2.60 Å.", "No moments survive from a start with parallel spins.", "The band gap is direct, at Γ."]}, "run_times": {"relaxation_and_ground_state": ["The learned potential PET-MAD, first guess at the structure, which DFT may not use (76 atoms): 68 s on 4 vCPUs (AMD EPYC).", "r²SCAN+rVV10 single point, 3 runs (76 atoms): from 11 s (8 k-points) to 31 s (12 k-points, spin-polarised) on 16 vCPUs (Intel Xeon), summing to 58 s.", "r²SCAN+rVV10 relaxation, 5 runs (76 atoms): from 19 s (12 k-points, 2 steps) to 80 s (12 k-points, 12 steps) on 16 vCPUs (Intel Xeon), summing to 3.3 min.", "r²SCAN+rVV10 single point with band energies, 2 runs (76 atoms, 12 k-points): 29 s (bands at 22 k-points) and 46 s (bands at 58 k-points) on 16 vCPUs (Intel Xeon).", "r²SCAN+rVV10+SOC single point with band energies (76 atoms, 8 k-points, bands at 14 k-points): 41 s on 16 vCPUs (Intel Xeon).", "Together these used 1.7 vCPU-hours."]}}